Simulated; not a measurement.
{"series": "on β-Si₃N₄(0001) with 6.0 NH₂ and 6.0 NH per nm²: SiL₄ binds at N–H and loses L as HL", "what_changes": "the ligand L", "about": "These values are gathered from the members' own records, and the series may have further members that aren't given here. A pair of members is compared in the methods that have both. The methods disagree on it if two put it in opposite orders, each by more than any stated margin, and it's otherwise too close to tell if one is within that margin. Signs are counted likewise. A percentage is null where the mean size is within the margin. Agreement between methods doesn't show that they're right.", "quantities": [{"quantity": "the barrier from the lowest earlier minimum on the surface to the saddle, in eV", "methods_and_checks": [{"for": ["Cl", "OEt"], "about": "Plane-wave PAW DFT on slabs in the DFT code, with no zero-point terms. A learned potential proposed the structures, r²SCAN+rVV10 converged them, and any other method is a single point on those. This sort of step missed our check against measurements. Against 4 measured apparent activation energies, of silanes with silica's OH and of water with Al–CH₃, with zero-point terms added, r²SCAN+rVV10 was off by 0.27 eV on average (31% of their mean size), and too low in 2. On the same structures the error was 0.26 eV (30%) in HSE06-D3(BJ), 0.28 eV (33%) in rev-vdW-DF2, 0.48 eV (56%) in RPBE. Of 5 differences over 0.3 eV between those cases, r²SCAN+rVV10 had the right sign in 3, and was off by 0.45 eV (55%) on average. One reference was measured in supercritical CO₂, and one is our slope through two measured rates. No barrier of a metal precursor, or on a nitride, was checked. As a rough test of energies, one molecule's ligand exchanges in r²SCAN+rVV10 released this share of a whole cycle's measured heat, which includes the film's condensation: 72% for Al₂O₃. RPBE has no dispersion term, so can put a state that dispersion binds, as it does a large adsorbed molecule, far too high. The methods' agreement is therefore also counted without it."}, {"for": ["H", "I"], "about": "Plane-wave PAW DFT on slabs in the DFT code, with no zero-point terms. A learned potential proposed the structures, r²SCAN+rVV10 converged them, and any other method is a single point on those. This sort of step missed our check against measurements. Against 4 measured apparent activation energies, of silanes with silica's OH and of water with Al–CH₃, with zero-point terms added, r²SCAN+rVV10 was off by 0.27 eV on average (31% of their mean size), and too low in 2. On the same structures the error was 0.26 eV (30%) in HSE06-D3(BJ), 0.28 eV (33%) in rev-vdW-DF2, 0.48 eV (56%) in RPBE. Of 5 differences over 0.3 eV between those cases, r²SCAN+rVV10 had the right sign in 3, and was off by 0.45 eV (55%) on average. One reference was measured in supercritical CO₂, and one is our slope through two measured rates. No barrier of a metal precursor, or on a nitride, was checked. As a rough test of energies, one molecule's ligand exchanges in r²SCAN+rVV10 released this share of a whole cycle's measured heat, which includes the film's condensation: 72% for Al₂O₃. RPBE has no dispersion term, so can put a state that dispersion binds, as it does a large adsorbed molecule, far too high. The methods' agreement is therefore also counted without it. A value “on a cluster” is a hybrid's on the slab, corrected to the named method on a cluster that is cut from it, and so isn't independent of that hybrid's."}], "members": [{"member": "Cl", "note": "Its own record lists a doubt.", "r²SCAN+rVV10": 0.19, "HSE06-D3(BJ)": 0.23, "rev-vdW-DF2": 0.21, "RPBE": 0.27, "ωB97M-V": 0.22}, {"member": "H", "r²SCAN+rVV10": 1.45, "CCSD(T) on a cluster": 1.68, "HSE06-D3(BJ)": 1.43, "rev-vdW-DF2": 1.44, "RPBE": 1.62, "ωB97M-V": 1.63}, {"member": "I", "note": "Its own record says why its value may be off, so it's left out here."}, {"member": "OEt", "note": "Its own record lists a doubt.", "r²SCAN+rVV10": 1.21, "HSE06-D3(BJ)": 1.25, "rev-vdW-DF2": 1.18, "RPBE": 1.87, "ωB97M-V": 1.29}], "agreement": {"margin": 0.03, "all methods but RPBE and CCSD(T) on a cluster": {"on_each_member's_sign": {"agree": 3, "disagree": 0}, "on_each_pair's_order": {"agree": 3, "disagree": 0}}, "all methods": {"on_each_member's_sign": {"agree": 3, "disagree": 0}, "on_each_pair's_order": {"agree": 2, "disagree": 1}}, "HSE06-D3(BJ) against r²SCAN+rVV10": {"on_each_member's_sign": {"agree": 3, "disagree": 0}, "on_each_pair's_order": {"agree": 3, "disagree": 0}, "mean_difference": 0.02, "mean_absolute_difference_as_percent_of_the_mean_size": 3.5, "mean_absolute_difference_in_changes_between_members_as_percent_of_their_mean_size": 4.8}, "rev-vdW-DF2 against r²SCAN+rVV10": {"on_each_member's_sign": {"agree": 3, "disagree": 0}, "on_each_pair's_order": {"agree": 3, "disagree": 0}, "mean_difference": -0.00667, "mean_absolute_difference_as_percent_of_the_mean_size": 2.1, "mean_absolute_difference_in_changes_between_members_as_percent_of_their_mean_size": 4.0}, "ωB97M-V against r²SCAN+rVV10": {"on_each_member's_sign": {"agree": 3, "disagree": 0}, "on_each_pair's_order": {"agree": 3, "disagree": 0}, "mean_difference": 0.0967, "mean_absolute_difference_as_percent_of_the_mean_size": 10.2, "mean_absolute_difference_in_changes_between_members_as_percent_of_their_mean_size": 11.9}, "RPBE against r²SCAN+rVV10": {"on_each_member's_sign": {"agree": 3, "disagree": 0}, "on_each_pair's_order": {"agree": 2, "disagree": 1}, "mean_difference": 0.303, "mean_absolute_difference_as_percent_of_the_mean_size": 31.9, "mean_absolute_difference_in_changes_between_members_as_percent_of_their_mean_size": 46.0}}}, {"quantity": "the largest rise on the whole way from the reactants to the products, any desorption included, in eV", "methods_and_checks": [{"for": ["Cl", "OEt"], "about": "Plane-wave PAW DFT on slabs in the DFT code, with no zero-point terms. A learned potential proposed the structures, r²SCAN+rVV10 converged them, and any other method is a single point on those. This sort of step missed our check against measurements. Against 4 measured apparent activation energies, of silanes with silica's OH and of water with Al–CH₃, with zero-point terms added, r²SCAN+rVV10 was off by 0.27 eV on average (31% of their mean size), and too low in 2. On the same structures the error was 0.26 eV (30%) in HSE06-D3(BJ), 0.28 eV (33%) in rev-vdW-DF2, 0.48 eV (56%) in RPBE. Of 5 differences over 0.3 eV between those cases, r²SCAN+rVV10 had the right sign in 3, and was off by 0.45 eV (55%) on average. One reference was measured in supercritical CO₂, and one is our slope through two measured rates. No barrier of a metal precursor, or on a nitride, was checked. As a rough test of energies, one molecule's ligand exchanges in r²SCAN+rVV10 released this share of a whole cycle's measured heat, which includes the film's condensation: 72% for Al₂O₃. RPBE has no dispersion term, so can put a state that dispersion binds, as it does a large adsorbed molecule, far too high. The methods' agreement is therefore also counted without it."}, {"for": ["H", "I"], "about": "Plane-wave PAW DFT on slabs in the DFT code, with no zero-point terms. A learned potential proposed the structures, r²SCAN+rVV10 converged them, and any other method is a single point on those. This sort of step missed our check against measurements. Against 4 measured apparent activation energies, of silanes with silica's OH and of water with Al–CH₃, with zero-point terms added, r²SCAN+rVV10 was off by 0.27 eV on average (31% of their mean size), and too low in 2. On the same structures the error was 0.26 eV (30%) in HSE06-D3(BJ), 0.28 eV (33%) in rev-vdW-DF2, 0.48 eV (56%) in RPBE. Of 5 differences over 0.3 eV between those cases, r²SCAN+rVV10 had the right sign in 3, and was off by 0.45 eV (55%) on average. One reference was measured in supercritical CO₂, and one is our slope through two measured rates. No barrier of a metal precursor, or on a nitride, was checked. As a rough test of energies, one molecule's ligand exchanges in r²SCAN+rVV10 released this share of a whole cycle's measured heat, which includes the film's condensation: 72% for Al₂O₃. RPBE has no dispersion term, so can put a state that dispersion binds, as it does a large adsorbed molecule, far too high. The methods' agreement is therefore also counted without it. A value “on a cluster” is a hybrid's on the slab, corrected to the named method on a cluster that is cut from it, and so isn't independent of that hybrid's."}], "members": [{"member": "Cl", "note": "Its own record lists a doubt.", "r²SCAN+rVV10": 0.19, "HSE06-D3(BJ)": 0.23, "rev-vdW-DF2": 0.21, "RPBE": 1.15, "ωB97M-V": 0.22}, {"member": "H", "r²SCAN+rVV10": 1.45, "CCSD(T) on a cluster": 1.68, "HSE06-D3(BJ)": 1.43, "rev-vdW-DF2": 1.44, "RPBE": 1.83, "ωB97M-V": 1.63}, {"member": "I", "note": "Its own record says why its value may be off, so it's left out here."}, {"member": "OEt", "note": "Its own record lists a doubt.", "r²SCAN+rVV10": 1.21, "HSE06-D3(BJ)": 1.25, "rev-vdW-DF2": 1.18, "RPBE": 2.16, "ωB97M-V": 1.29}], "agreement": {"margin": 0.03, "all methods but RPBE and CCSD(T) on a cluster": {"on_each_member's_sign": {"agree": 3, "disagree": 0}, "on_each_pair's_order": {"agree": 3, "disagree": 0}}, "all methods": {"on_each_member's_sign": {"agree": 3, "disagree": 0}, "on_each_pair's_order": {"agree": 2, "disagree": 1}}, "HSE06-D3(BJ) against r²SCAN+rVV10": {"on_each_member's_sign": {"agree": 3, "disagree": 0}, "on_each_pair's_order": {"agree": 3, "disagree": 0}, "mean_difference": 0.02, "mean_absolute_difference_as_percent_of_the_mean_size": 3.5, "mean_absolute_difference_in_changes_between_members_as_percent_of_their_mean_size": 4.8}, "rev-vdW-DF2 against r²SCAN+rVV10": {"on_each_member's_sign": {"agree": 3, "disagree": 0}, "on_each_pair's_order": {"agree": 3, "disagree": 0}, "mean_difference": -0.00667, "mean_absolute_difference_as_percent_of_the_mean_size": 2.1, "mean_absolute_difference_in_changes_between_members_as_percent_of_their_mean_size": 4.0}, "ωB97M-V against r²SCAN+rVV10": {"on_each_member's_sign": {"agree": 3, "disagree": 0}, "on_each_pair's_order": {"agree": 3, "disagree": 0}, "mean_difference": 0.0967, "mean_absolute_difference_as_percent_of_the_mean_size": 10.2, "mean_absolute_difference_in_changes_between_members_as_percent_of_their_mean_size": 11.9}, "RPBE against r²SCAN+rVV10": {"on_each_member's_sign": {"agree": 3, "disagree": 0}, "on_each_pair's_order": {"agree": 2, "disagree": 1}, "mean_difference": 0.763, "mean_absolute_difference_as_percent_of_the_mean_size": 80.4, "mean_absolute_difference_in_changes_between_members_as_percent_of_their_mean_size": 46.0}}}, {"quantity": "the saddle's energy from the gas, in eV", "methods_and_checks": [{"for": ["Cl", "OEt"], "about": "Plane-wave PAW DFT on slabs in the DFT code, with no zero-point terms. A learned potential proposed the structures, r²SCAN+rVV10 converged them, and any other method is a single point on those. This sort of step missed our check against measurements. Against 4 measured apparent activation energies, of silanes with silica's OH and of water with Al–CH₃, with zero-point terms added, r²SCAN+rVV10 was off by 0.27 eV on average (31% of their mean size), and too low in 2. On the same structures the error was 0.26 eV (30%) in HSE06-D3(BJ), 0.28 eV (33%) in rev-vdW-DF2, 0.48 eV (56%) in RPBE. Of 5 differences over 0.3 eV between those cases, r²SCAN+rVV10 had the right sign in 3, and was off by 0.45 eV (55%) on average. One reference was measured in supercritical CO₂, and one is our slope through two measured rates. No barrier of a metal precursor, or on a nitride, was checked. As a rough test of energies, one molecule's ligand exchanges in r²SCAN+rVV10 released this share of a whole cycle's measured heat, which includes the film's condensation: 72% for Al₂O₃. RPBE has no dispersion term, so can put a state that dispersion binds, as it does a large adsorbed molecule, far too high. The methods' agreement is therefore also counted without it."}, {"for": ["H", "I"], "about": "Plane-wave PAW DFT on slabs in the DFT code, with no zero-point terms. A learned potential proposed the structures, r²SCAN+rVV10 converged them, and any other method is a single point on those. This sort of step missed our check against measurements. Against 4 measured apparent activation energies, of silanes with silica's OH and of water with Al–CH₃, with zero-point terms added, r²SCAN+rVV10 was off by 0.27 eV on average (31% of their mean size), and too low in 2. On the same structures the error was 0.26 eV (30%) in HSE06-D3(BJ), 0.28 eV (33%) in rev-vdW-DF2, 0.48 eV (56%) in RPBE. Of 5 differences over 0.3 eV between those cases, r²SCAN+rVV10 had the right sign in 3, and was off by 0.45 eV (55%) on average. One reference was measured in supercritical CO₂, and one is our slope through two measured rates. No barrier of a metal precursor, or on a nitride, was checked. As a rough test of energies, one molecule's ligand exchanges in r²SCAN+rVV10 released this share of a whole cycle's measured heat, which includes the film's condensation: 72% for Al₂O₃. RPBE has no dispersion term, so can put a state that dispersion binds, as it does a large adsorbed molecule, far too high. The methods' agreement is therefore also counted without it. A value “on a cluster” is a hybrid's on the slab, corrected to the named method on a cluster that is cut from it, and so isn't independent of that hybrid's."}], "members": [{"member": "Cl", "note": "Its own record lists a doubt.", "r²SCAN+rVV10": -0.14, "HSE06-D3(BJ)": -0.25, "rev-vdW-DF2": -0.08, "RPBE": 1.14, "ωB97M-V": -0.21}, {"member": "H", "r²SCAN+rVV10": 1.22, "CCSD(T) on a cluster": 1.42, "HSE06-D3(BJ)": 1.14, "rev-vdW-DF2": 1.26, "RPBE": 1.83, "ωB97M-V": 1.36}, {"member": "I", "note": "Its own record says why its value may be off, so it's left out here."}, {"member": "OEt", "note": "Its own record lists a doubt.", "r²SCAN+rVV10": 0.36, "HSE06-D3(BJ)": 0.36, "rev-vdW-DF2": 0.44, "RPBE": 2.16, "ωB97M-V": 0.4}], "agreement": {"margin": 0.03, "all methods but RPBE and CCSD(T) on a cluster": {"on_each_member's_sign": {"agree": 3, "disagree": 0}, "on_each_pair's_order": {"agree": 3, "disagree": 0}}, "all methods": {"on_each_member's_sign": {"agree": 2, "disagree": 1}, "on_each_pair's_order": {"agree": 2, "disagree": 1}}, "HSE06-D3(BJ) against r²SCAN+rVV10": {"on_each_member's_sign": {"agree": 3, "disagree": 0}, "on_each_pair's_order": {"agree": 3, "disagree": 0}, "mean_difference": -0.0633, "mean_absolute_difference_as_percent_of_the_mean_size": 11.0, "mean_absolute_difference_in_changes_between_members_as_percent_of_their_mean_size": 8.1}, "rev-vdW-DF2 against r²SCAN+rVV10": {"on_each_member's_sign": {"agree": 3, "disagree": 0}, "on_each_pair's_order": {"agree": 3, "disagree": 0}, "mean_difference": 0.06, "mean_absolute_difference_as_percent_of_the_mean_size": 10.5, "mean_absolute_difference_in_changes_between_members_as_percent_of_their_mean_size": 2.9}, "ωB97M-V against r²SCAN+rVV10": {"on_each_member's_sign": {"agree": 3, "disagree": 0}, "on_each_pair's_order": {"agree": 3, "disagree": 0}, "mean_difference": 0.0367, "mean_absolute_difference_as_percent_of_the_mean_size": 14.5, "mean_absolute_difference_in_changes_between_members_as_percent_of_their_mean_size": 15.4}, "RPBE against r²SCAN+rVV10": {"on_each_member's_sign": {"agree": 2, "disagree": 1}, "on_each_pair's_order": {"agree": 2, "disagree": 1}, "mean_difference": 1.23, "mean_absolute_difference_as_percent_of_the_mean_size": 214.5, "mean_absolute_difference_in_changes_between_members_as_percent_of_their_mean_size": 87.5}}}, {"quantity": "the adsorption energy, in eV", "methods_and_checks": [{"for": ["Cl", "OEt"], "about": "Plane-wave PAW DFT on slabs in the DFT code, with no zero-point terms. A learned potential proposed the structures, r²SCAN+rVV10 converged them, and any other method is a single point on those. This sort of step missed our check against measurements. Against 4 measured apparent activation energies, of silanes with silica's OH and of water with Al–CH₃, with zero-point terms added, r²SCAN+rVV10 was off by 0.27 eV on average (31% of their mean size), and too low in 2. On the same structures the error was 0.26 eV (30%) in HSE06-D3(BJ), 0.28 eV (33%) in rev-vdW-DF2, 0.48 eV (56%) in RPBE. Of 5 differences over 0.3 eV between those cases, r²SCAN+rVV10 had the right sign in 3, and was off by 0.45 eV (55%) on average. One reference was measured in supercritical CO₂, and one is our slope through two measured rates. No barrier of a metal precursor, or on a nitride, was checked. As a rough test of energies, one molecule's ligand exchanges in r²SCAN+rVV10 released this share of a whole cycle's measured heat, which includes the film's condensation: 72% for Al₂O₃. RPBE has no dispersion term, so can put a state that dispersion binds, as it does a large adsorbed molecule, far too high. The methods' agreement is therefore also counted without it."}, {"for": ["H", "I"], "about": "Plane-wave PAW DFT on slabs in the DFT code, with no zero-point terms. A learned potential proposed the structures, r²SCAN+rVV10 converged them, and any other method is a single point on those. This sort of step missed our check against measurements. Against 4 measured apparent activation energies, of silanes with silica's OH and of water with Al–CH₃, with zero-point terms added, r²SCAN+rVV10 was off by 0.27 eV on average (31% of their mean size), and too low in 2. On the same structures the error was 0.26 eV (30%) in HSE06-D3(BJ), 0.28 eV (33%) in rev-vdW-DF2, 0.48 eV (56%) in RPBE. Of 5 differences over 0.3 eV between those cases, r²SCAN+rVV10 had the right sign in 3, and was off by 0.45 eV (55%) on average. One reference was measured in supercritical CO₂, and one is our slope through two measured rates. No barrier of a metal precursor, or on a nitride, was checked. As a rough test of energies, one molecule's ligand exchanges in r²SCAN+rVV10 released this share of a whole cycle's measured heat, which includes the film's condensation: 72% for Al₂O₃. RPBE has no dispersion term, so can put a state that dispersion binds, as it does a large adsorbed molecule, far too high. The methods' agreement is therefore also counted without it. A value “on a cluster” is a hybrid's on the slab, corrected to the named method on a cluster that is cut from it, and so isn't independent of that hybrid's."}], "members": [{"member": "Cl", "note": "Its own record lists a doubt.", "r²SCAN+rVV10": -0.43, "HSE06-D3(BJ)": -0.64, "rev-vdW-DF2": -0.36, "RPBE": 0.87, "ωB97M-V": -0.45}, {"member": "H", "r²SCAN+rVV10": -0.23, "CCSD(T) on a cluster": -0.26, "HSE06-D3(BJ)": -0.29, "rev-vdW-DF2": -0.18, "RPBE": 0.21, "ωB97M-V": -0.27}, {"member": "I", "note": "Its own record lists a doubt.", "r²SCAN+rVV10": -0.51, "HSE06-D3(BJ)": -0.72, "rev-vdW-DF2": -0.45, "RPBE": 0.25, "ωB97M-V on a cluster": -0.66}, {"member": "OEt", "note": "Its own record lists a doubt.", "r²SCAN+rVV10": -0.85, "HSE06-D3(BJ)": -0.89, "rev-vdW-DF2": -0.74, "RPBE": 0.29, "ωB97M-V": -0.89}], "agreement": {"margin": 0.03, "all methods but RPBE and CCSD(T) on a cluster and ωB97M-V on a cluster": {"on_each_member's_sign": {"agree": 4, "disagree": 0}, "on_each_pair's_order": {"agree": 6, "disagree": 0}}, "all methods": {"on_each_member's_sign": {"agree": 0, "disagree": 4}, "on_each_pair's_order": {"agree": 2, "disagree": 4}}, "HSE06-D3(BJ) against r²SCAN+rVV10": {"on_each_member's_sign": {"agree": 4, "disagree": 0}, "on_each_pair's_order": {"agree": 6, "disagree": 0}, "mean_difference": -0.13, "mean_absolute_difference_as_percent_of_the_mean_size": 25.7, "mean_absolute_difference_in_changes_between_members_as_percent_of_their_mean_size": 34.0}, "rev-vdW-DF2 against r²SCAN+rVV10": {"on_each_member's_sign": {"agree": 4, "disagree": 0}, "on_each_pair's_order": {"agree": 6, "disagree": 0}, "mean_difference": 0.0725, "mean_absolute_difference_as_percent_of_the_mean_size": 14.4, "mean_absolute_difference_in_changes_between_members_as_percent_of_their_mean_size": 9.8}, "ωB97M-V against r²SCAN+rVV10": {"on_each_member's_sign": {"agree": 3, "disagree": 0}, "on_each_pair's_order": {"agree": 3, "disagree": 0}, "mean_difference": -0.0333, "mean_absolute_difference_as_percent_of_the_mean_size": 6.6, "mean_absolute_difference_in_changes_between_members_as_percent_of_their_mean_size": 3.2}, "RPBE against r²SCAN+rVV10": {"on_each_member's_sign": {"agree": 0, "disagree": 4}, "on_each_pair's_order": {"agree": 2, "disagree": 4}, "mean_difference": 0.91, "mean_absolute_difference_as_percent_of_the_mean_size": 180.2, "mean_absolute_difference_in_changes_between_members_as_percent_of_their_mean_size": 152.6}}}, {"quantity": "the reaction energy, in eV", "methods_and_checks": [{"for": ["Cl", "OEt"], "about": "Plane-wave PAW DFT on slabs in the DFT code, with no zero-point terms. A learned potential proposed the structures, r²SCAN+rVV10 converged them, and any other method is a single point on those. This sort of step missed our check against measurements. Against 4 measured apparent activation energies, of silanes with silica's OH and of water with Al–CH₃, with zero-point terms added, r²SCAN+rVV10 was off by 0.27 eV on average (31% of their mean size), and too low in 2. On the same structures the error was 0.26 eV (30%) in HSE06-D3(BJ), 0.28 eV (33%) in rev-vdW-DF2, 0.48 eV (56%) in RPBE. Of 5 differences over 0.3 eV between those cases, r²SCAN+rVV10 had the right sign in 3, and was off by 0.45 eV (55%) on average. One reference was measured in supercritical CO₂, and one is our slope through two measured rates. No barrier of a metal precursor, or on a nitride, was checked. As a rough test of energies, one molecule's ligand exchanges in r²SCAN+rVV10 released this share of a whole cycle's measured heat, which includes the film's condensation: 72% for Al₂O₃. RPBE has no dispersion term, so can put a state that dispersion binds, as it does a large adsorbed molecule, far too high. The methods' agreement is therefore also counted without it."}, {"for": ["H", "I"], "about": "Plane-wave PAW DFT on slabs in the DFT code, with no zero-point terms. A learned potential proposed the structures, r²SCAN+rVV10 converged them, and any other method is a single point on those. This sort of step missed our check against measurements. Against 4 measured apparent activation energies, of silanes with silica's OH and of water with Al–CH₃, with zero-point terms added, r²SCAN+rVV10 was off by 0.27 eV on average (31% of their mean size), and too low in 2. On the same structures the error was 0.26 eV (30%) in HSE06-D3(BJ), 0.28 eV (33%) in rev-vdW-DF2, 0.48 eV (56%) in RPBE. Of 5 differences over 0.3 eV between those cases, r²SCAN+rVV10 had the right sign in 3, and was off by 0.45 eV (55%) on average. One reference was measured in supercritical CO₂, and one is our slope through two measured rates. No barrier of a metal precursor, or on a nitride, was checked. As a rough test of energies, one molecule's ligand exchanges in r²SCAN+rVV10 released this share of a whole cycle's measured heat, which includes the film's condensation: 72% for Al₂O₃. RPBE has no dispersion term, so can put a state that dispersion binds, as it does a large adsorbed molecule, far too high. The methods' agreement is therefore also counted without it. A value “on a cluster” is a hybrid's on the slab, corrected to the named method on a cluster that is cut from it, and so isn't independent of that hybrid's."}], "members": [{"member": "Cl", "note": "Its own record lists a doubt.", "r²SCAN+rVV10": -0.32, "HSE06-D3(BJ)": -0.5, "rev-vdW-DF2": -0.29, "RPBE": 0.32, "ωB97M-V": -0.37}, {"member": "H", "r²SCAN+rVV10": -0.58, "CCSD(T) on a cluster": -0.6, "HSE06-D3(BJ)": -0.6, "rev-vdW-DF2": -0.55, "RPBE": -0.16, "ωB97M-V": -0.57}, {"member": "I", "note": "Its own record lists a doubt.", "r²SCAN+rVV10": -0.36, "HSE06-D3(BJ)": -0.63, "rev-vdW-DF2": -0.3, "RPBE": 0.57, "ωB97M-V on a cluster": -0.64}, {"member": "OEt", "note": "Its own record lists a doubt. In RPBE another of its products lies lower.", "r²SCAN+rVV10": -0.24, "HSE06-D3(BJ)": -0.39, "rev-vdW-DF2": -0.17, "RPBE": 0.68, "ωB97M-V": -0.32}], "agreement": {"margin": 0.03, "all methods but RPBE and CCSD(T) on a cluster and ωB97M-V on a cluster": {"on_each_member's_sign": {"agree": 4, "disagree": 0}, "on_each_pair's_order": {"agree": 4, "disagree": 0, "too_close_to_tell": 2}}, "all methods": {"on_each_member's_sign": {"agree": 1, "disagree": 3}, "on_each_pair's_order": {"agree": 4, "disagree": 1, "too_close_to_tell": 1}}, "HSE06-D3(BJ) against r²SCAN+rVV10": {"on_each_member's_sign": {"agree": 4, "disagree": 0}, "on_each_pair's_order": {"agree": 5, "disagree": 0, "too_close_to_tell": 1}, "mean_difference": -0.155, "mean_absolute_difference_as_percent_of_the_mean_size": 41.3, "mean_absolute_difference_in_changes_between_members_as_percent_of_their_mean_size": 73.6}, "rev-vdW-DF2 against r²SCAN+rVV10": {"on_each_member's_sign": {"agree": 4, "disagree": 0}, "on_each_pair's_order": {"agree": 5, "disagree": 0, "too_close_to_tell": 1}, "mean_difference": 0.0475, "mean_absolute_difference_as_percent_of_the_mean_size": 12.7, "mean_absolute_difference_in_changes_between_members_as_percent_of_their_mean_size": 14.2}, "ωB97M-V against r²SCAN+rVV10": {"on_each_member's_sign": {"agree": 3, "disagree": 0}, "on_each_pair's_order": {"agree": 3, "disagree": 0}, "mean_difference": -0.04, "mean_absolute_difference_as_percent_of_the_mean_size": 12.3, "mean_absolute_difference_in_changes_between_members_as_percent_of_their_mean_size": 26.5}, "RPBE against r²SCAN+rVV10": {"on_each_member's_sign": {"agree": 1, "disagree": 3}, "on_each_pair's_order": {"agree": 5, "disagree": 1}, "mean_difference": 0.728, "mean_absolute_difference_as_percent_of_the_mean_size": 194.0, "mean_absolute_difference_in_changes_between_members_as_percent_of_their_mean_size": 170.8}}}]}